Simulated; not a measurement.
{"formula": "CdSnAs2", "space_group": "I-42d", "property": "relaxed structure and ground state", "method": {"name": "AM05", "program": "VASP 6.6.1", "in_general": "The crystal is relaxed with density functional theory in VASP, a plane-wave PAW code, using AM05, a GGA functional, with spin. DFT starts from a learned potential's guess (PET-MAD or PET-OMat) where that lies near the starting structure, and from the starting structure too where the guess goes far. A few collinear magnetic orders are tried wherever a moment survives, and the relaxation keeps the starting symmetry unless such an order lowers it. All this is at 0 K, for perfectly ordered crystals, without zero-point energy, spin–orbit coupling, a Hubbard U or long-range dispersion forces. VASP gives the energies, forces and stresses, and our own optimiser moves the atoms and the cell, with the stress corrected for the finite cutoff."}, "values": {"volume_Å3_per_atom": 28.16, "density_g_per_cm3": 5.62, "formation_energy_eV_per_atom": -0.11, "band_gap_eV": 0.0, "magnetic_order": "none"}, "structure": {"cell": {"a": 6.121, "c": 12.025}, "sites": [["Cd", "4a", 0, 0, 0], ["Sn", "4b", 0, 0, 0.5], ["As", "8d", 0.2517, 0.25, 0.125]], "relaxed_in": "AM05", "starting_structure": "a calculated one from the Materials Project", "before_relaxation": {"space_group": "I-42d", "cell": {"a": 6.146, "c": 12.042}, "sites": [["Cd", "4a", 0, 0, 0], ["Sn", "4b", 0, 0, 0.5], ["As", "8d", 0.2546, 0.25, 0.125]]}}, "notes_on_the_results": {"notes": ["Relaxed CdSnAs₂: space group I-42d, 8 atoms in the primitive cell, 28.16 Å³ per atom, 5.62 g/cm³", "Neighbours: Cd has 4 As at 2.64 Å [CdAs₄ tetrahedron]. Sn has 4 As at 2.63 Å [SnAs₄ tetrahedron]. As has 2 Sn at 2.63 Å and 2 Cd at 2.64 Å.", "Formation energy: −0.110 eV per atom, from hcp Cd (space group P6_3/mmc), grey Sn (space group Fd-3m) and grey As (space group R-3m).", "Magnetism: no moments survive from a start with parallel spins.", "Band gap (AM05): none, or under 0.05 eV, as the valence and conduction bands touch or nearly do. They are at most 0.01 eV apart, and the search goes no further. The density of states at the Fermi level, averaged over about 0.1 eV, is under 0.02 per eV per atom."]}, "run_times": {"this_calculation": ["VASP, AM05 single point, 3 runs (8 atoms): from 38 s (3×3×3 k-mesh, spin-polarised, light settings) to 98 s (128 k-points) on 16 vCPUs (AMD EPYC), summing to 3.3 min.", "The learned potential PET-OMat, finite-difference Hessian to precondition DFT's relaxation (8 atoms): 11 s on 4 vCPUs (AMD EPYC).", "VASP, AM05 relaxation (8 atoms, 75 k-points, 3 steps): 73 s on 16 vCPUs (AMD EPYC).", "VASP, AM05 single point with band energies (8 atoms, 5×5×5 k-mesh, bands at 314 k-points): 4.5 min on 16 vCPUs (Intel Xeon).", "Together these used 2.4 vCPU-hours."]}}